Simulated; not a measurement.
{"formula": "YBiO3", "space_group": "C2/m", "property": "relaxed structure and formation energy", "method": {"name": "r²SCAN", "program": "dft", "known_error": "On oxides and halides in our tests, it missed measured formation enthalpies by 0.07 eV per atom and volumes by 1% on average. Its competing phases and elements may have used any of our builds. Put on one zero, their energies agreed within 0.13 meV per atom in nine of ten, but about one magnetic run in fifty ended in another state."}, "notes": ["A learned potential took the relaxation's first steps, and DFT finished it. No distortion of lower symmetry was looked for, except any that an order of spins or orbitals brings, so the crystal may be unstable against one.", "The values with spin–orbit coupling rest on a further run, with no atom moved. All the others leave it out. In our tests on four compounds of Pb, formation energies lay 0.12 eV per atom below measured enthalpies on average without the coupling, and 0.03 below with it.", "The hull is built from a list of measured and predicted phases of these elements, in the same method. Most of those were relaxed by a learned potential and then loosely by DFT, which in a few left the potential's cell as it was.", "In our tests the cohesive energies of 22 transition metals missed by 0.4 eV per atom on average, and a compound carries its elements' errors in proportion.", "Without spin–orbit coupling, which lowers free atoms of Tl, Pb, Bi and Po, the cohesive energy is too high.", "A label such as O1 counts that element's sites, in the structure's order.", "The formation energy is relative to hcp Y (ferromagnetic in r²SCAN, unlike the real metal; the moments lower that metal by about 40 meV per Y atom), rhombohedral Bi and O₂ molecules.", "With spin–orbit coupling a gap in r²SCAN is usually too narrow, so it needn't be nearer the real one than the gap without."], "structure": {"cell": {"a": 12.012, "b": 4.039, "c": 6.728, "beta": 97.13}, "sites": [["Y", "4i", 0.1298, 0, 0.4111], ["Bi", "4i", 0.3681, 0, 0.1423], ["O", "4i", 0.052, 0, 0.7092], ["O", "4i", 0.1894, 0, 0.1058], ["O", "4i", 0.3304, 0, 0.466]], "relaxed_in": "r²SCAN", "before_relaxation": {"source": "a calculated one from the Alexandria database", "space_group": "C2/m", "cell": {"a": 12.253, "b": 4.029, "c": 6.79, "beta": 96.86}, "sites": [["Y", "4i", 0.1294, 0, 0.4127], ["Bi", "4i", 0.3665, 0, 0.1389], ["O", "4i", 0.0492, 0, 0.7101], ["O", "4i", 0.1869, 0, 0.1039], ["O", "4i", 0.3284, 0, 0.4627]]}}, "values": {"formation_energy_eV_per_atom": -2.524, "energy_above_hull_meV_per_atom": 74, "cohesive_energy_eV_per_atom": 5.51, "band_gap_eV": 2.68, "gap_is_direct": false, "least_direct_gap_eV": 3.25, "density_g_per_cm3": 7.09, "volume_Å3_per_atom": 16.19, "magnetic_order": "none", "formation_energy_with_spin_orbit_eV_per_atom": -2.435, "band_gap_with_spin_orbit_eV": 2.48, "least_direct_gap_with_spin_orbit_eV": 3.1, "dimensions_of_bonding": 3, "is_polar": false, "nearest_neighbours_Å": {"Bi–O": 2.13, "Y–O": 2.21}, "neighbours": {"Y": "6 O at 2.21 to 2.39 Å", "Bi": "6 O at 2.13 to 2.66 Å", "O1": "2 Y at 2.23 and 2.32 Å and 2 Bi at 2.40 Å", "O2": "3 Bi (1 at 2.13 and 2 at 2.66 Å) and 1 Y at 2.26 Å", "O3": "3 Y (2 at 2.21 and 1 at 2.39 Å) and 1 Bi at 2.28 Å"}, "shortest_distances_of_other_pairs_Å": {"Y–Y": 3.48, "Y–Bi": 3.57, "Bi–Bi": 3.8}, "lowest_mixture_of_other_formulas": [{"formula": "Y3Bi5O12", "space_group": "I-43m", "share_of_atoms": 0.8, "formation_energy_eV_per_atom": -2.28, "structure_is_by_analogy": true}, {"formula": "Y2O3", "space_group": "Ia-3", "share_of_atoms": 0.2, "formation_energy_eV_per_atom": -3.871, "structure_is_from": "the Materials Project"}], "energy_above_that_mixture_meV_per_atom": 74}, "measured": ["Measured on YBiO3 (defective fluorite-type cubic, Fm-3m): smallest direct gap 3.6 eV (film, spectroscopic ellipsometry and optical transmission)."], "notes_on_the_results": {"notes": ["Through its 6 O, Y shares edges with 3 Y and 3 Bi, and corners with 2 Y (Y–O–Y 132°) and 4 Bi. Through its 6 O, Bi shares edges with 3 Y and 4 Bi, and corners with 4 Y.", "The strongest bonds, judged by their lengths, form a three-dimensional network, which would be layers without the Bi–O bonds of 2.66 Å or more.", "Another structure of this formula, one built by analogy in space group C2/c, lies 23 meV per atom below the crystal. That structure has a formation energy of −2.547 eV per atom and 16.4 Å³ per atom, and is listed with 20 atoms in its primitive cell. On its own mesh of k-points, that structure's gap is 3.5 eV in r²SCAN.", "No moments survive from a start with parallel spins.", "The band gap is indirect, from a point near k = (0, 0.43, 0) to a point near k = (0.59, 0, 0.44). The least direct gap lies at a point near k = (0.92, 0.37, −0.45). Here k is in the reciprocal axes of the conventional cell.", "Without spin–orbit coupling, a wide gap in r²SCAN of an oxide of Bi is typically within about 10% of the measured edge of absorption."]}, "run_times": {"relaxation_and_ground_state": ["The learned potential PET-MAD, first guess at the structure, which DFT may not use (10 atoms): 11 s on 4 vCPUs (AMD EPYC).", "r²SCAN single point, 2 runs (10 atoms): 6 s (45 k-points) and 11 s (60 k-points, spin-polarised) on 4 vCPUs (AMD EPYC).", "r²SCAN relaxation (10 atoms, 60 k-points, 8 steps): 17 s on 4 vCPUs (AMD EPYC).", "r²SCAN relaxation (10 atoms, 270 k-points, 2 steps): 13 s on 16 vCPUs (AMD EPYC).", "r²SCAN single point with band energies, 3 runs (10 atoms, 60 k-points): from 8 s (bands at 26 k-points) to 15 s (bands at 108 k-points) on 4 vCPUs (AMD EPYC), summing to 32 s.", "r²SCAN+SOC single point with band energies, 2 runs (10 atoms, 45 k-points): 8 s (bands at 13 k-points) and 11 s (with a search for the band edges over many further k-points) on 16 vCPUs (AMD EPYC).", "Together these used 14 vCPU-minutes."]}}